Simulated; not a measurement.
{"formula": "SrRh2As2", "space_group": "I4/mmm", "property": "plasma frequency and Fermi velocity", "method": {"name": "r²SCAN", "program": "The DFT code and BoltzTraP2 26.3.1", "known_error": "In our tests on 28 metals, its plasma frequencies missed the measured ones by 13% in the median and were mostly too high, most of all in the magnets Fe and FeSn, at 1.7 and 2.6 times the measured."}, "notes": ["BoltzTraP2 interpolated the bands from 525 irreducible k-points. The sums over the Fermi surface are at 300 K, without spin–orbit coupling. The plasma frequency is Drude's, unscreened. All electrons are taken to have one mean free path λ, which isn't calculated. Correlations that make electrons heavier are left out.", "The remaining notes are on the crystal's structure and ground state.", "A real form can lie above another if it is made at high pressure or temperature. DFT can also misrank two forms, as r²SCAN puts rutile above anatase, and hcp Co above bcc."], "values": {"plasma_frequency_eV": 4.07, "rms_fermi_velocity_1e5_m_per_s": 4.59, "resistivity_times_mean_free_path_1e-16_ohm_m2": 14.8, "lowest_plasma_frequency_eV": 3.91, "highest_plasma_frequency_eV": 4.15, "resistivity_times_mean_free_path_along_best_axis_1e-16_ohm_m2": 13.9, "resistivity_times_mean_free_path_along_worst_axis_1e-16_ohm_m2": 17.0}, "structure": {"cell": {"a": 4.057, "c": 12.102}, "sites": [["Sr", "2a", 0, 0, 0], ["Rh", "4d", 0, 0.5, 0.25], ["As", "4e", 0, 0, 0.3631]], "relaxed_in": "r²SCAN", "starting_structure": "a calculated one from the Materials Project"}, "ground_state": {"method": "r²SCAN", "program": "dft", "energy_above_hull_meV_per_atom": 8, "magnetic_order": "none"}, "notes_on_the_results": {"notes": ["The plasma frequency is 4.15 eV in the ab plane and 3.91 along c, with a root mean square of 4.07.", "The resistivity times λ is 13.9 × 10⁻¹⁶ Ω m² in the ab plane and 17.0 along c, with a harmonic mean of 14.8.", "The remaining notes are on the crystal's structure and ground state.", "The crystal lies 8 meV per atom above another structure of this formula, one from our own calculations in space group P2_1/c."]}, "run_times": {"this_property": ["r²SCAN single point with band energies, 4 runs (5 atoms, 512 k-points): from 7 s (bands at 87 k-points) to 14 s (bands at 320 k-points) on 4 vCPUs (AMD EPYC), summing to 44 s.", "r²SCAN single point with band energies (5 atoms, 512 k-points, bands at 525 k-points): 12 s on 16 vCPUs (Intel Xeon).", "BoltzTraP2, band interpolation and Boltzmann transport, 3 runs (5 atoms, 4 bands): from 6 s (87 irreducible k-points) to 8 s (525 irreducible k-points) on 4 vCPUs (AMD EPYC), summing to 20 s.", "Together these used 7.5 vCPU-minutes."]}}